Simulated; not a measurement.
{"film": "amorphous InGaZnO₄ of low density (4.75 g/cm³)", "defect": "an oxygen vacancy", "method": "Plane-wave PAW DFT in VASP 6.6.1, with the potentials In_d, Ga_d_GW, Zn, O and H, at 450 eV, in a periodic amorphous cell of about 72 metal atoms, made self-consistent at the one k-point (¼, ¼, ¼). Each run begins with a rough one in PBEsol, which in a charged cell gives a BRMIX warning, as it starts from neutral atoms. Every run is a single point at a structure that r²SCAN relaxed in our DFT code, in a cell that a learned potential had quenched. A defect's structure is a minimum from a search about one site. It needn't be the lowest there, nor its charge the stable one. The cell has one defect for about 100 O, and a uniform background cancels any charge. Its O are matched to the perfect film's by the least movement, which also names any vacant site, and a distance from the defect is from the nearest of that site and its H. The O K edge is the absorption of X-rays by one O's 1s electron, in the dipole approximation, as the mean of three polarisations. The cell is made self-consistent, without spin, with a whole 1s electron or half of one taken from that O and from the cell, in the meta-GGA r²SCAN or LAK. With that density held, the empty levels are found at four special k-points. A line's energy is its level, plus the cost in total energy of the whole hole in the same functional, plus one constant for each method, which puts crystalline ZnO's highest peak at 537.6 eV, the median of seven published spectra, which span 1.1 eV. Lines are Gaussians, 1 eV wide at half height, and there are no vibrations or excitations of a second electron. Everything is for 528 to 548 eV. The edge is where the cross-section first reaches 0.25 Mb, the mean energy is weighted by it, and a peak is a maximum that stands out by 3% of the highest. An initial-state shift is the depth of r²SCAN's 1s level with no hole, less the mean in the perfect cell. For that, the levels of the half of the atoms that lie furthest from the defect are aligned with the perfect cell's. The O is the hydroxyl's, or at a vacancy the one within 4 Å whose level the vacancy changes most, up or down. It's compared with the O at the same site of the perfect film. A film's spectrum would be the mean over all its O. The initial-state shifts aren't corrected for the charged defect's periodic images or background. In, Ga and Zn count as bonded to O within 2.65, 2.35 and 2.5 Å, and to H within 2.45, 2.2 and 2.25, and H to O within 1.3.", "film's_making": "The film is modelled by 8 cubic, periodic and stoichiometric cells of 168 atoms, with no surface and no hydrogen of their own. A learned potential cooled each from a melt, at 10 K/ps from 1,900 to 700 K, in a swollen box that it then released, which left it less dense, with wider voids. r²SCAN relaxed the cells to zero pressure, though a cube keeps a shear stress of about 1 GPa, and aged them: it put a vacancy (neutral, and +2) or a proton at each O, or a hydride beside each metal atom, relaxed, undid that and relaxed again, and kept any form that was over 0.04 eV lower with no O–O or metal–metal bond. A wider search can still find lower ones. A sputtered or ALD film isn't made so, and its structure may differ.", "known_errors": "At three sites in r²SCAN with a whole hole, a 3×3×3 mesh in place of the four k-points changed the cross-section by 1% on average, and moved the edge and peaks by at most 0.1 eV, though a faint peak can come or go. No larger cell was tried, and no second code has repeated a spectrum.", "lab_check": "Six measured peaks of crystalline β-Ga₂O₃, In₂O₃ and Mg(OH)₂ were compared with our nearest ones. On the scale that we had fixed beforehand, from the highest peaks of ZnO and MgO, r²SCAN's with a whole hole were 1.0 eV off on average, or 30% of the peaks' spacing, which misses our bar of 15%. That matched different peaks of MgO, so after seeing the spectra we set the scale here on ZnO alone. On it the miss is 0.5 eV (15%) with a whole hole in either functional, which is no fresh test. Half a hole does as well on the oxides, but gives no separate first peak in the hydroxide. The heights weren't checked, and we found no measured spectrum of a film like these or of a defect.", "series": "O K edges: oxygen vacancies in amorphous InGaZnO₄ of low density (4.75 g/cm³)", "cell": {"name": "cell 8, site 141", "atoms_with_no_defect": "In24 Ga24 Zn24 O96", "side_Å": 13.98, "film's_density_g/cm³": 4.75}, "charge": "+2", "metals_about_the_vacant_site_in_the_perfect_film": "In2Ga", "atoms_within_4_Å_of_the_defect_or_described_below,_by_their_numbers_in_this_cell,_xyz_in_Å": "the vacant site: 0.00 0.00 0.00; Ga 35: -1.15 0.51 1.19; O 107: 0.67 0.03 1.67; O 164: -1.67 0.54 -0.53; In 0: -0.75 -0.17 -2.42; O 159: 1.25 0.00 -2.31; In 3: 2.33 -1.12 0.88; O 111: -1.85 -0.93 2.13; Zn 67: 0.95 1.92 2.28; O 81: -1.00 2.12 2.07; O 138: 3.17 0.39 -0.29; O 105: -0.17 -2.20 -2.53; In 2: -0.09 -1.61 3.00; O 79: 1.26 -2.67 1.83; O 127: 2.36 -2.41 -0.81; Ga 40: 1.69 -1.84 -2.42; Ga 44: -2.85 1.29 -1.84; O 140: -1.43 1.87 -2.87; In 22: 2.68 1.46 -2.25; O 161: 2.25 2.85 1.28; O 163: -2.81 -0.40 -2.73", "O": "atom 107", "is": "the most changed O within 4 Å", "neighbours_(and_how_many_O_each_metal_has)": "Ga at 1.94 Å (4 O), Zn at 2.00 Å (4 O), In at 2.17 Å (5 O), In at 2.25 Å (5 O)", "from_the_defect_Å": 1.8, "in_the_perfect_film": "Zn at 1.96 Å (4 O), In at 2.17 Å (5 O), In at 2.18 Å (6 O), In at 2.27 Å (5 O)", "moved_from_there_Å": 1.24, "initial-state_shift_in_r²SCAN_eV": 0.72, "of_which_the_change_from_the_perfect_film_eV": 0.67, "absorption_in_the_perfect_film": {"cross-section_in_Mb_at_every_0.5_eV_from_528_eV": {"r²SCAN, whole hole": "0.00 0.00 0.00 0.00 0.00 0.02 0.06 0.20 0.43 0.70 1.00 0.99 0.78 0.68 0.69 0.76 0.74 0.71 0.79 0.82 0.75 0.64 0.62 0.60 0.58 0.55 0.51 0.46 0.42 0.41 0.40 0.39 0.38 0.34 0.30 0.27 0.28 0.31 0.32 0.33 0.37", "r²SCAN, half a hole": "0.00 0.00 0.00 0.00 0.01 0.04 0.12 0.25 0.39 0.64 0.93 1.04 0.90 0.73 0.75 0.84 0.80 0.83 0.91 0.96 0.91 0.85 0.79 0.77 0.75 0.72 0.66 0.60 0.57 0.56 0.53 0.49 0.44 0.38 0.33 0.33 0.34 0.34 0.35 0.38 0.41", "LAK, whole hole": "0.00 0.00 0.00 0.00 0.00 0.03 0.09 0.25 0.46 0.70 0.91 0.87 0.74 0.71 0.75 0.78 0.72 0.71 0.76 0.74 0.66 0.61 0.60 0.56 0.55 0.53 0.49 0.45 0.43 0.43 0.42 0.39 0.35 0.31 0.28 0.27 0.29 0.31 0.32 0.35 0.38"}, "peaks_in_eV_(and_Mb)": {"r²SCAN, whole hole": "533.2 (1.04), 535.6 (0.77), 537.4 (0.82)", "r²SCAN, half a hole": "533.4 (1.04), 535.5 (0.84), 537.5 (0.96)", "LAK, whole hole": "533.1 (0.93), 535.4 (0.78), 537.1 (0.76)"}, "edge_eV": {"r²SCAN, whole hole": 531.62, "r²SCAN, half a hole": 531.49, "LAK, whole hole": 531.5}, "mean_energy_eV": {"r²SCAN, whole hole": 538.31, "r²SCAN, half a hole": 538.54, "LAK, whole hole": 538.3}}, "absorption_with_the_defect": {"cross-section_in_Mb_at_every_0.5_eV_from_528_eV": {"r²SCAN, whole hole": "0.00 0.00 0.00 0.00 0.00 0.00 0.02 0.06 0.20 0.49 0.77 1.01 1.08 1.03 0.92 0.77 0.74 0.72 0.75 0.83 0.85 0.76 0.66 0.58 0.53 0.50 0.50 0.48 0.42 0.36 0.35 0.35 0.34 0.32 0.31 0.34 0.40 0.44 0.44 0.39 0.34", "r²SCAN, half a hole": "0.00 0.00 0.00 0.00 0.00 0.01 0.05 0.12 0.25 0.41 0.65 0.90 0.99 1.07 0.96 0.83 0.84 0.85 0.89 1.00 1.07 0.97 0.87 0.80 0.72 0.68 0.67 0.61 0.53 0.49 0.46 0.44 0.41 0.37 0.38 0.43 0.48 0.50 0.47 0.42 0.39", "LAK, whole hole": "0.00 0.00 0.00 0.00 0.00 0.01 0.03 0.09 0.27 0.56 0.79 0.98 1.08 1.00 0.79 0.71 0.72 0.71 0.75 0.81 0.79 0.68 0.59 0.55 0.51 0.46 0.48 0.48 0.42 0.38 0.36 0.34 0.33 0.32 0.32 0.36 0.43 0.46 0.43 0.37 0.33"}, "peaks_in_eV_(and_Mb)": {"r²SCAN, whole hole": "533.9 (1.08), 537.8 (0.86), 546.6 (0.45)", "r²SCAN, half a hole": "534.5 (1.07), 537.9 (1.07), 546.5 (0.50)", "LAK, whole hole": "534.1 (1.08), 537.7 (0.82), 546.5 (0.46)"}, "edge_eV": {"r²SCAN, whole hole": 532.1, "r²SCAN, half a hole": 532.0, "LAK, whole hole": 531.95}, "mean_energy_eV": {"r²SCAN, whole hole": 538.56, "r²SCAN, half a hole": 538.86, "LAK, whole hole": 538.54}}, "change_from_the_perfect_film_eV": {"edge": {"r²SCAN, whole hole": 0.48, "r²SCAN, half a hole": 0.51, "LAK, whole hole": 0.45}, "mean energy": {"r²SCAN, whole hole": 0.25, "r²SCAN, half a hole": 0.32, "LAK, whole hole": 0.24}}, "run_times": ["r²SCAN ground state, with core levels and field gradients, in VASP, 2 runs (167 to 168 atoms): 863 to 868 s each on 16 vCPUs (AMD EPYC).", "r²SCAN single point with a core hole, and its absorption at that density, in VASP, 2 runs (167 to 168 atoms): 2,678 to 2,895 s each on 16 vCPUs (AMD EPYC, Intel Xeon).", "r²SCAN single point with half a core hole, and its absorption at that density, in VASP, 2 runs (167 to 168 atoms): 3,460 to 4,587 s each on 16 vCPUs (AMD EPYC).", "LAK single point with a core hole, and its absorption at that density, in VASP, 2 runs (167 to 168 atoms): 3,805 to 4,099 s each on 16 vCPUs (AMD EPYC, Intel Xeon).", "LAK ground state, with core levels and field gradients, in VASP, 2 runs (167 to 168 atoms): 1,340 to 1,357 s each on 16 vCPUs (AMD EPYC, Intel Xeon)."]}